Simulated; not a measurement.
{"step": "SiH2F2* → SiH2F* + F*", "face": "C54-TiSi₂(111)", "about": "Part of a network of reactions for the thermal atomic layer deposition of TiSi2 on itself. The slab was cut from the crystal at rev-vdW-DF2's lattice (a = 4.805, b = 8.267, c = 8.541 Å), and is 6.9 Å thick, with its lowest 42% of atoms held and Si outermost. In rev-vdW-DF2 it had the lowest surface energy of 26 endings of 9 low-index faces that aren't polar, each in its smallest cell, at chemical potentials midway between those of the film's equilibria with its two neighbouring solids. In rev-vdW-DF2's tests of this slab with Cl, CO and an adatom, a finer k-mesh than the energies' moved an energy of adsorption by up to 0.01 eV (1.1%), a wider cell (where the site was the same) by 0.006 eV (0.5%), and more held layers by 0.04 eV (3.5%), where the percentages are of those energies' mean size. The film is taken to be this form of the crystal, though it may grow in another, or be amorphous.", "method": "Plane-wave PAW DFT in our DFT code. rev-vdW-DF2 made the structures and vibrations, from starts that learned potentials proposed, and r²SCAN+rVV10, optB88-vdW and RPBE are single points on those structures. optB88-vdW is close kin to rev-vdW-DF2, so their agreement shows little, and RPBE has no dispersion, so it binds large fragments too weakly. A star marks what is adsorbed. Each fragment is alone in its cell on a clean face, where a film that grows is crowded and rough. Energies are electronic, with no zero-point energy unless they say so. The slab is Ti24Si48, with its lowest 30 atoms held, in a cell of 1.36 nm² by 22.5 Å, with a dipole correction. Its k-mesh is 2×2 shifted for structures and 3×3 for energies, which are extrapolated from a Gaussian smearing of 0.2 eV. Each energy had a search for lower electronic states. rev-vdW-DF2's also tested for a magnet, and the other methods have spin only where it found one. Wavenumbers are with the slab held still, so by the reduced mass the stretch of a bond to one of its atoms is too low, by up to about half where that atom is much the lighter. Reactants and products are each at their lowest found, and apart, from runs that aren't among those timed here. For a metal complex that any cycle doses, a whole silane, H2, O2, O3 and N2O, that is only among the forms in which it lands from the gas. Free molecules and solids were relaxed in rev-vdW-DF2 too, in cells and meshes of their own, and each method has one cutoff for them and the slab. Atoms count as bonded within 1.22 times the sum of their covalent radii plus 0.1 Å, and hollows of different stacking aren't told apart.", "search": "The learned potential PET-MAD began 18 scans and 40 guesses with the bonds half made, and refined the lowest, which it also tried at 24 other places. Another learned potential climbed from 32 copies of the lowest tops. DFT tried 3 of the lowest paths, and a lower one may exist. Moves between sites and conformers are taken to be faster than the step. One calculator jumped between all these structures, which is the likely cause of any warning on its trajectory's energy.", "known_errors": ["Against 15 barriers of small molecules on Ru, Rh, Ir and NiAl, derived from measurements (three are those of functionals that match molecular beams, one of them RPBE), the mean absolute error was 0.41 eV (46% of the mean size) in rev-vdW-DF2, 0.50 (55%) in r²SCAN+rVV10, 0.35 (39%) in optB88-vdW and 0.16 (18%) in RPBE. On average rev-vdW-DF2 put the 7 from the gas 0.56 eV (77%) too low, the 5 splittings on the surface 0.29 eV (31%) too low and the 3 recombinations 0.28 eV (22%) too high. In rev-vdW-DF2, 29 differences between them of over 0.2 eV (0.87 on average) were 58% off, and 86% had the right sign. So rev-vdW-DF2 missed our pass mark (0.2 eV and 25%, with differences under 50% off and 85% right in sign). RPBE met it. Trends between faces are barely tested. No measured case had a halogen, a precursor or a large ligand, or was on Mo or a silicide.", "A random 162 steps were searched again on PET-MAD alone, about three times as hard and from another seed. In rev-vdW-DF2 its top was over 0.1 eV lower (about 14% of a typical barrier) in 24, and that much higher in 11. Only 10 of the lower ones were converged saddles that lead to the products, and those were at most 0.5 eV lower.", "As a test of the program alone, VASP made r²SCAN+rVV10 single points on the same structures for 1099 steps of smaller fragments without spin. Its barriers differed from our DFT code's by a mean 0.004 eV (0.6% of their mean size), and by at most 0.03."], "outcome": "The top is a saddle that was converged on DFT's forces, with a negative curvature along its mode. DFT relaxations from its two sides gave the structures before and after it. Those could stop at 0.05 eV/Å, so either may be a shelf and no true minimum.", "top_above_the_reactants_eV": {"rev-vdW-DF2": 0.77, "r²SCAN+rVV10": 0.8, "optB88-vdW": 0.78, "RPBE": 0.83, "range": "0.06 eV, 8% of their mean size (0.03 eV without RPBE)"}, "top_above_the_free_molecule_eV": {"rev-vdW-DF2": 0.37, "r²SCAN+rVV10": 0.34, "optB88-vdW": 0.45, "RPBE": 1.01, "range": "0.67 eV, 124% of their mean size (0.11 eV without RPBE)", "signs": "agree"}, "reaction_energy_eV": {"rev-vdW-DF2": 0.2, "r²SCAN+rVV10": 0.26, "optB88-vdW": 0.16, "RPBE": 0.14, "range": "0.12 eV, 63% of their mean size (0.10 eV without RPBE)", "signs": "agree"}, "rates": {"about": "By transition-state theory, at kT/h over the highest in free energy of the top and the two sides, with no tunnelling, diffusion or count of equivalent paths. Where two fragments meet, a constant is per site, and is to be multiplied by both coverages. The adsorbate's atoms vibrate harmonically on a rigid slab, with imaginary modes and those under 50 cm⁻¹ raised to that, which understates the entropy of what is loosely bound.", "°C": [200, 300, 400], "forward": {"rev-vdW-DF2_zero_point_change_to_the_top_eV": 0.01, "rev-vdW-DF2_prefactor_over_the_top_at_300_°C_per_s": "1.1e+12", "log10_rate_constant_per_s": {"rev-vdW-DF2": [3.7, 5.2, 6.2], "r²SCAN+rVV10": [3.4, 4.9, 6.0], "optB88-vdW": [3.6, 5.1, 6.1], "RPBE": [3.1, 4.6, 5.7], "range": [0.6, 0.6, 0.5], "range_without_RPBE": [0.3, 0.3, 0.2]}}, "backward": {"rev-vdW-DF2_zero_point_change_to_the_top_eV": -0.01, "rev-vdW-DF2_prefactor_over_the_top_at_300_°C_per_s": "1.4e+12", "log10_rate_constant_per_s": {"rev-vdW-DF2": [6.2, 7.2, 8.0], "r²SCAN+rVV10": [6.5, 7.5, 8.2], "optB88-vdW": [5.6, 6.8, 7.6], "RPBE": [4.9, 6.2, 7.1], "range": [1.6, 1.3, 1.1], "range_without_RPBE": [0.9, 0.7, 0.6]}}, "from_the_gas": {"about": "Of an ideal gas that is trapped at every collision, and then either leaves or takes this step, on 15 sites a nm².", "collisions_per_site_and_s_at_10_Pa": [9800.0, 8900.0, 8200.0], "log10_chance_per_collision": {"rev-vdW-DF2": [-8.2, -7.4, -6.8], "r²SCAN+rVV10": [-7.9, -7.2, -6.6], "optB88-vdW": [-9.0, -8.1, -7.4], "RPBE": [-15.0, -13.0, -11.6], "range": [7.1, 5.8, 5.0], "range_without_RPBE": [1.1, 0.9, 0.8]}}}, "in_rev-vdW-DF2": {"apart": {"SiH2F2*": "Si to 1 Si and 1 Ti; H to 1 Si and 1 Ti", "F*": "F to 1 Si", "SiH2F*": "Si to 1 Si and 1 Ti; H to 1 Ti"}, "along_the_path": {"before": {"eV_against_the_top_on_the_structures_mesh": -0.75, "parting_F1–Si2_Å": 1.63, "bonded": "Si to 2 Si and 1 Ti; H to 1 Si and 1 Ti"}, "top": {"eV_against_the_top_on_the_structures_mesh": 0.0, "parting_F1–Si2_Å": 2.17, "bonded": "F to 1 Si; Si to 2 Si and 1 Ti; H to 1 Ti"}, "after": {"eV_against_the_top_on_the_structures_mesh": -0.58, "parting_F1–Si2_Å": 3.36, "bonded": "F to 1 Si; Si to 1 Si and 1 Ti; H to 1 Ti"}}, "at_the_top": {"bonds_to_the_slab_Å": {"F1–Si(s)": [1.75], "Si2–Si(s)": [2.5, 2.74], "Si2–Ti(s)": [2.59], "H3–Ti(s)": [1.82]}, "own_bonds_Å": {"F1–Si2": 2.17, "Si2–H3": 1.65, "Si2–H4": 1.49, "Si2–F5": 1.63}, "bader_charge_e": -0.94, "bader_charges_e": {"F1": -0.88, "Si2": 2.01, "H3": -0.58, "H4": -0.63, "F5": -0.87}, "work_function_eV": {"clean": 4.68, "with_it": 4.87}, "d_band_centre_of_the_bonded_atoms_when_clean_eV": 1.13, "largest_move_of_a_slab_atom_Å": 0.14, "wavenumbers_cm-1": "167i 61 93 145 170 267 303 430 560 587 765 871 1294 1476 2156", "structure_Å": "F1 0.00 0.00 1.82; Si2 2.08 0.46 1.37; H3 1.27 1.80 0.89; H4 2.57 1.16 2.58; F5 2.24 -1.09 1.85; Si(s) -0.27 -0.16 0.10; Ti(s) 1.45 1.53 -0.90; Si(s) 3.46 0.05 -0.67"}}, "notes": ["In RPBE the reactant lies above the free molecule at this structure, so that method's rates here mean little."], "run_times": ["a search for a fragment's poses with the learned potential PET-MAD (77 atoms): 720 s on 16 vCPUs (AMD EPYC).", "a search for a step's saddles with the learned potential PET-MAD (77 atoms): 753 s on 16 vCPUs (AMD EPYC).", "rev-vdW-DF2 search for a saddle and its ends in our DFT code, with the learned potential PET-MAD choosing the steps, 2 runs (77 atoms): 181 to 1,191 s each on 16 vCPUs (AMD EPYC).", "rev-vdW-DF2 relaxation of a slab in our DFT code (72 atoms): 25 s on 16 vCPUs (AMD EPYC).", "rev-vdW-DF2 single point on a slab in our DFT code, with a search for lower electronic states, 3 runs (72 to 77 atoms): 15 to 262 s each on 16 vCPUs (AMD EPYC).", "r²SCAN+rVV10 single point on a slab in our DFT code, with a search for lower electronic states, 2 runs (72 to 77 atoms): 68 to 126 s each on 16 vCPUs (AMD EPYC).", "optB88-vdW single point on a slab in our DFT code, with a search for lower electronic states, 2 runs (72 to 77 atoms): 23 to 45 s each on 16 vCPUs (AMD EPYC).", "RPBE single point on a slab in our DFT code, with a search for lower electronic states, 2 runs (72 to 77 atoms): 31 to 33 s each on 16 vCPUs (AMD EPYC).", "searches for saddles and their ends with a learned potential, and not DFT (77 atoms): 26 s on one shared H100.", "rev-vdW-DF2 force constants of an adsorbate by finite differences in our DFT code (77 atoms): 295 s on 16 vCPUs (AMD EPYC)."]}